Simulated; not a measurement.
{"material": "amorphous Si₃N₄", "defect": "H in place of N", "method": "These results are calculated by density functional theory, in the hybrid HSE06 unless a key names another functional. The film is modelled by 6 periodic cells, with no surface, which were chosen from 32 for a low energy, a wide gap and few dangling bonds. First learned NEP potentials quenched them from the melt at about 20 K/ps and a chosen density, with springs against gas molecules, and the learned PET-MAD-S 1.6 annealed those. r²SCAN then aged each by keeping whichever of over 100 local disturbances lowered it, and r²SCAN+rVV10 relaxed it to zero stress. Plain r²SCAN then relaxed its atoms once more. Each site is a random N atom of a cell. The film only relaxes about the defect, and isn't melted or annealed with it, so an impurity that was there during growth may be bonded otherwise. Our plane-wave PAW DFT code relaxed each charge at fixed volume and spin, first in r²SCAN (500 eV) from distorted starts and from the neighbouring charges' structures, and then in HSE06 (450 eV) from the best of those, at Γ. Spin–orbit coupling and zero-point motion are left out. Charged cells have Kumagai and Oba's correction, and vertical levels that of Gake et al., both in our own code, with the film's dielectric constants from perturbation theory in r²SCAN, at Γ in one to three of its cells.", "known_error": "In our tests, mostly on vacancies, H and main-group guests in oxides and nitrides, a site's thermodynamic level in HSE06 moved by 0.05 eV in VASP at the same structures (root mean square), by 0.2 in a cell four times as large, and by 0.2 with 60% more starts, which moved a mean of six sites by 0.1. Most hardly moved, and a few by 1 eV or more. Those starts moved HSE06's vertical levels by 0.4 eV, and formation energies in both HSE06 and r²SCAN by 0.2, apart from two sites in Si₃N₄. Where we compared them, HSE06's gaps of such cells lay from about 1.5 eV under measured ones (SiO₂ and AlN) to about 1 over (Nb₂O₅), so whether a level near an edge is in a real film's gap isn't settled.", "check_against_measurements": "We found no measured level of an identified defect in an amorphous nitride. In HSE06, eleven vertical levels in amorphous oxides were 0.9 eV from measured absorption, photoemission and detrapping energies (root mean square), which misses our bar of 0.6, though an absorption also has the attraction that these leave out. The error in a change was 1.2 eV, against 2.1 for predicting none. HSE06's thermodynamic levels in two silicate glasses failed against redox potentials in melts: under 80% of pairs were in order, and changes were worse than predicting none. A melt compensates each charge and these cells don't, and the errors follow the defect's charge, by about 1 eV for each unit.", "warnings": ["Some of these results are doubtful; see the notes after them."], "definitions": "A level is the Fermi level at which two relaxed charges are equal in energy, whatever barrier lies between them. A vertical level keeps the atoms of its first charge, and has no attraction between electron and hole. Each method's edges are its own highest filled and lowest empty levels of the same cell with nothing added. They can be tail states, and they and the film's own traps can lie on the miscoordinated atoms that a fast quench leaves. U is the level at which a charge gains an electron less that at which it loses one. It is given only at sites where every carrier is on or beside the defect, so its mean needn't be the difference of the mean levels. A carrier counts as spread if under about half of it lies in a sphere of 15 atoms' volume. So small a cell can't hold a shallow, hydrogen-like state. A state with no unpaired electron is spin-restricted. Each method has its own state of each charge, which is the lowest that it found, except that one with a spread carrier has to be 0.7 eV lower to count, and one with a carrier trapped elsewhere 0.5 eV. Charges that weren't tried can be lower, as the film itself can trap further carriers. A bond is any contact within 0.45 Å of the covalent radii's sum that no third atom bridges at over 80°. Formation energies have the Fermi level at the method's own valence edge, and exchange atoms with H₂ molecules and N₂ molecules. They leave out what the glass itself gained, where undoing the defect shows a gain. An atom's spin or share is that in its Voronoi cell.", "charges_tried": ["+2", "+1", "0", "−1"], "site": "4 of 6", "place_angstrom": [7.47, 2.34, 8.16], "bonds_of_the_N_that_was_there_in_r2scan": "Si at 1.72, Si at 1.72, Si at 1.80 Å", "the_host_cells_atoms_by_number_of_bonds_in_r2scan": {"N": {"2": 3, "3": 56, "4": 5}, "Si": {"4": 46, "5": 2}}, "structure_before_relaxing_made_from_the_r2scan_host": {"lattice_angstrom": [[10.895, -0.11, -0.23], [-0.111, 10.593, 0.037], [-0.231, 0.037, 10.568]], "positions_angstrom": {"N1": [8.18, 4.23, 0.93], "N2": [6.52, 0.1, 9.46], "N3": [7.82, 9.2, 4.79], "N4": [3.16, 2.53, 0.58], "N5": [0.16, 4.86, 8.09], "N6": [5.73, 0.32, 6.84], "N7": [5.23, 3.56, 2.25], "N8": [5.9, 0.13, 4.06], "N9": [1.57, 10.33, 7.78], "N10": [7.11, 6.58, 0.59], "N11": [5.29, 4.15, 7.15], "N12": [2.09, 9.65, 10.44], "N13": [7.27, 9.54, 2.02], "N14": [4.32, 7.58, 6.56], "N15": [3.23, 3.65, 5.17], "N16": [2.48, 4.24, 2.72], "N17": [1.25, 0.19, 2.22], "N18": [9.86, 2.35, 6.88], "N19": [9.54, 6.27, 9.98], "N20": [8.59, 1.46, 0.4], "N21": [4.88, 6.47, 9.06], "N22": [1.02, 7.09, 6.51], "N23": [9.58, 3.28, 4.01], "N24": [4.81, 5.26, 4.49], "N25": [6.9, 1.74, 2.34], "N26": [1.92, 1.7, 6.45], "N27": [6.91, 8.38, 7.76], "N28": [8.71, 10.39, 7.96], "N29": [4.51, 9.2, 8.72], "N30": [4.66, 8.19, 0.63], "N31": [4.71, 6.1, 1.79], "N32": [8.92, 7.16, 2.11], "N33": [7.29, 5.13, 8.63], "N34": [2.18, 9.92, 4.8], "N35": [9.76, 3.53, 9.56], "N36": [10.87, 2.75, 1.55], "N37": [7.17, 5.26, 3.31], "N38": [8.37, 8.78, 10.25], "N39": [5.85, 2.62, 10.38], "N40": [7.79, 4.11, 5.99], "N41": [1.22, 1.8, 4.05], "N42": [1.27, 2.48, 8.97], "N43": [5.33, 8.03, 3.6], "N44": [9.33, 7.93, 6.5], "N45": [3.6, 4.05, 9.38], "N46": [-0.28, 8.82, 8.97], "N47": [2.66, 8.55, 2.48], "N48": [1.31, 4.8, 0.21], "N49": [10.42, 10.21, 5.78], "N50": [2.99, 6.85, 4.39], "N51": [9.47, 0.51, 3.03], "N52": [5.72, 2.46, 4.88], "N53": [2.82, 5.52, 7.28], "N54": [0.02, 5.5, 2.73], "N55": [2.38, 7.81, 8.79], "N56": [3.78, 1.49, 3.0], "N57": [8.13, 1.24, 5.53], "N58": [3.88, 1.31, 8.79], "N59": [9.49, 5.95, 4.81], "N60": [0.95, 4.51, 5.32], "N61": [0.29, 7.95, 4.06], "N62": [0.25, 8.2, 1.18], "N63": [6.75, 6.78, 5.57], "Si64": [7.53, 9.54, 8.91], "Si65": [2.08, 3.61, 10.06], "Si66": [6.29, 0.96, 5.51], "Si67": [5.5, 5.11, 2.94], "Si68": [5.27, 7.87, 7.98], "Si69": [10.62, 7.15, 2.35], "Si70": [8.03, 5.71, 1.96], "Si71": [4.94, 7.01, 5.02], "Si72": [5.34, 6.65, 0.23], "Si73": [1.35, 0.1, 6.06], "Si74": [7.65, 8.09, 6.18], "Si75": [7.79, 5.53, 4.99], "Si76": [4.2, 5.05, 8.19], "Si77": [5.13, 0.16, 8.33], "Si78": [10.46, 7.28, 5.35], "Si79": [6.63, 3.06, 1.33], "Si80": [-0.21, 3.17, 8.38], "Si81": [4.85, 3.74, 5.55], "Si82": [8.1, 0.59, 1.91], "Si83": [1.75, 2.88, 5.28], "Si84": [2.38, 0.58, 3.5], "Si85": [2.02, 8.28, 4.08], "Si86": [7.11, 1.65, 9.69], "Si87": [3.44, 8.7, 9.91], "Si88": [10.62, 5.05, 9.49], "Si89": [6.99, 3.97, 7.55], "Si90": [8.9, 2.9, 5.45], "Si91": [9.89, 9.35, 7.28], "Si92": [9.53, 2.9, 0.5], "Si93": [7.93, 5.56, 10.0], "Si94": [7.91, 8.21, 1.15], "Si95": [9.12, -0.08, 4.68], "Si96": [0.98, 4.37, 1.87], "Si97": [1.35, 9.15, 8.96], "Si98": [4.19, 7.75, 2.26], "Si99": [2.68, 7.22, 7.19], "Si100": [3.54, 2.98, 2.14], "Si101": [11.0, 1.32, 2.58], "Si102": [2.93, 5.1, 4.26], "Si103": [5.48, 1.63, 3.37], "Si104": [6.51, 9.3, 3.63], "Si105": [1.56, 9.36, 1.39], "Si106": [1.18, 5.39, 6.84], "Si107": [2.27, 1.35, 8.1], "Si108": [10.42, 4.69, 4.07], "Si109": [8.53, 1.32, 7.27], "Si110": [9.9, 7.98, 10.1], "Si111": [4.21, 2.55, 9.93], "H112": [7.47, 2.34, 8.16]}}, "gap_in_hse06_ev": 4.14, "gap_in_r2scan_ev": 3.26, "levels": [{"charges": "+2/+1", "above_valence_edge_in_hse06_ev": 2.29, "below_conduction_edge_in_hse06_ev": 1.85, "above_valence_edge_in_r2scan_ev": 1.64, "notes_on_hse06": ["Here a carrier lies mainly on the film's atoms beyond the defect's first neighbours at charge +1, in a trap that the film has anyway or that the defect made."]}, {"charges": "+1/0", "above_valence_edge_in_hse06_ev": 1.48, "below_conduction_edge_in_hse06_ev": 2.66, "above_valence_edge_in_r2scan_ev": 0.89, "notes_on_hse06": ["Here a carrier lies mainly on the film's atoms beyond the defect's first neighbours at charge +1, in a trap that the film has anyway or that the defect made."]}, {"charges": "0/−1", "above_valence_edge_in_hse06_ev": 3.05, "below_conduction_edge_in_hse06_ev": 1.09, "above_valence_edge_in_r2scan_ev": 2.36, "notes_on_hse06": ["Here a carrier lies mainly on the film's atoms beyond the defect's first neighbours at charge −1, in a trap that the film has anyway or that the defect made."]}, {"charges": "+2/0", "above_valence_edge_in_hse06_ev": 1.89, "below_conduction_edge_in_hse06_ev": 2.25, "above_valence_edge_in_r2scan_ev": 1.26}], "vertical_levels": [{"from_charge": "0", "to_charge": "+1", "above_valence_edge_in_hse06_ev": -0.25, "below_conduction_edge_in_hse06_ev": 4.39, "notes_on_hse06": ["Here it lies within the valence band."]}], "states_in_hse06": [{"charge": "+2", "unpaired_electrons": 0, "lowest_of_the_charges_tried_at_fermi_levels": "below 1.89 eV", "formation_energy_in_hse06_ev": -1.38, "formation_energy_in_r2scan_ev": 0.17, "correction_included_in_hse06_ev": 0.56, "bonds_of_the_added_H": "Si at 1.51, Si at 1.81 Å", "unpaired_electrons_tried_in_either_method": [0], "starts": {"HSE06": 1, "r²SCAN": 9}, "largest_force_ev_per_angstrom": 0.039, "relaxed_positions_of_atoms_that_moved_over_0.15_angstrom": {"N2": [6.56, 0.02, 9.59], "N6": [6.4, 0.91, 7.2], "N8": [5.84, 0.1, 4.28], "N11": [5.27, 4.46, 7.02], "N18": [9.5, 2.32, 7.11], "N20": [8.63, 1.43, 0.6], "N23": [9.68, 3.25, 4.15], "N29": [4.5, 9.36, 8.53], "N30": [4.72, 8.31, 0.54], "N50": [2.83, 6.85, 4.38], "N63": [7.0, 6.49, 5.92], "Si66": [6.4, 1.11, 5.53], "Si71": [4.49, 7.06, 4.89], "Si75": [7.91, 5.5, 4.84], "Si77": [5.28, 0.3, 8.4], "Si82": [8.09, 0.57, 2.06], "Si86": [7.2, 1.51, 9.95], "Si87": [3.5, 8.85, 9.83], "Si89": [6.9, 5.02, 7.06], "Si98": [4.22, 7.86, 2.16], "Si102": [2.78, 5.06, 4.27], "Si109": [8.23, 1.13, 7.29], "H112": [7.91, 2.13, 8.76]}}, {"charge": "+1", "unpaired_electrons": 1, "carriers": "some trapped elsewhere in the film", "formation_energy_in_hse06_ev": 0.91, "formation_energy_in_r2scan_ev": 1.81, "correction_included_in_hse06_ev": 0.16, "bonds_of_the_added_H": "Si at 1.51, Si at 1.85 Å", "atoms_with_most_spin": [{"atom": "Si79", "spin": 0.55, "from_the_added_atom_angstrom": 3.8, "bonds": "N at 1.71, N at 1.72, N at 1.75 Å"}, {"atom": "N1", "spin": 0.13, "from_the_added_atom_angstrom": 3.5, "bonds": "Si at 1.70, Si at 1.77, Si at 1.79 Å"}], "other_minima": [{"uncorrected_energy_over_this_in_hse06_ev": 0.76, "unpaired_electrons": 1, "carriers": "on or beside the defect"}, {"uncorrected_energy_over_this_in_hse06_ev": 1.1, "unpaired_electrons": 1, "carriers": "on or beside the defect"}, {"uncorrected_energy_over_this_in_hse06_ev": 1.82, "unpaired_electrons": 1}], "unpaired_electrons_tried_in_either_method": [1], "starts": {"HSE06": 4, "r²SCAN": 17}, "largest_force_ev_per_angstrom": 0.008, "relaxed_positions_of_atoms_that_moved_over_0.15_angstrom": {"N1": [8.58, 4.51, 0.8], "N2": [6.58, 0.04, 9.62], "N6": [6.4, 0.9, 7.23], "N7": [5.07, 3.54, 2.37], "N8": [5.77, 0.01, 4.37], "N11": [5.28, 4.44, 7.03], "N18": [9.5, 2.31, 7.08], "N19": [9.64, 6.34, 9.79], "N20": [8.57, 1.54, 0.67], "N23": [9.67, 3.26, 4.14], "N25": [6.66, 1.52, 2.45], "N29": [4.53, 9.34, 8.56], "N40": [7.72, 4.11, 5.83], "N63": [7.0, 6.49, 5.91], "Si71": [4.52, 7.03, 4.9], "Si74": [7.73, 7.99, 6.28], "Si75": [7.9, 5.49, 4.81], "Si77": [5.29, 0.3, 8.44], "Si79": [6.46, 2.95, 1.54], "Si82": [8.04, 0.56, 2.07], "Si86": [7.17, 1.56, 10.0], "Si89": [6.91, 5.02, 7.07], "Si93": [8.07, 5.59, 9.94], "Si102": [2.77, 5.04, 4.26], "Si103": [5.3, 1.44, 3.52], "Si109": [8.21, 1.14, 7.29], "H112": [7.87, 2.16, 8.8]}}, {"charge": "0", "unpaired_electrons": 0, "carriers": "on or beside the defect", "lowest_of_the_charges_tried_at_fermi_levels": "above 1.89 eV and below 3.05 eV", "formation_energy_in_hse06_ev": 2.39, "formation_energy_in_r2scan_ev": 2.7, "bonds_of_the_added_H": "Si at 1.47 Å", "shortest_new_or_shortened_unbridged_contacts_between_the_films_cations": ["Si86–Si109 at 2.35 Å"], "unpaired_electrons_tried_in_either_method": [0, 2], "starts": {"HSE06": 1, "r²SCAN": 26}, "largest_force_ev_per_angstrom": 0.042, "relaxed_positions_of_atoms_that_moved_over_0.15_angstrom": {"N1": [8.17, 3.94, 1.21], "N2": [6.55, -0.06, 9.64], "N6": [6.31, 0.82, 7.21], "N8": [5.85, 0.05, 4.29], "N11": [5.28, 4.41, 7.07], "N18": [9.52, 2.35, 7.13], "N19": [9.67, 6.32, 9.94], "N20": [8.68, 1.34, 0.56], "N23": [9.67, 3.22, 4.18], "N25": [6.8, 1.56, 2.38], "N27": [6.8, 8.42, 7.65], "N29": [4.48, 9.3, 8.57], "N32": [8.95, 7.02, 2.0], "N33": [7.47, 5.64, 8.38], "N37": [7.13, 5.37, 3.2], "N38": [8.27, 8.39, 10.09], "N39": [5.99, 2.52, 10.34], "N40": [7.72, 4.2, 5.85], "Si66": [6.4, 1.06, 5.57], "Si70": [8.03, 5.55, 1.8], "Si75": [7.77, 5.59, 4.83], "Si77": [5.26, 0.25, 8.45], "Si80": [-0.3, 3.09, 8.48], "Si86": [7.34, 1.48, 9.77], "Si89": [6.99, 4.42, 7.4], "Si93": [7.98, 6.46, 9.61], "Si103": [5.43, 1.5, 3.46], "Si109": [8.15, 1.27, 7.58], "H112": [7.24, 3.12, 8.04]}}, {"charge": "−1", "unpaired_electrons": 1, "carriers": "some trapped elsewhere in the film", "lowest_of_the_charges_tried_at_fermi_levels": "above 3.05 eV", "formation_energy_in_hse06_ev": 5.44, "formation_energy_in_r2scan_ev": 5.06, "correction_included_in_hse06_ev": 0.24, "bonds_of_the_added_H": "Si at 1.48, Si at 1.82 Å", "shortest_new_or_shortened_unbridged_contacts_between_the_films_cations": ["Si86–Si109 at 2.38 Å"], "atoms_with_most_spin": [{"atom": "Si79", "spin": 0.53, "from_the_added_atom_angstrom": 4.4, "bonds": "N at 1.70, N at 1.74, N at 1.75 Å"}, {"atom": "N1", "spin": 0.13, "from_the_added_atom_angstrom": 4.3, "bonds": "Si at 1.70, Si at 1.77, Si at 1.79 Å"}], "other_minima": [{"uncorrected_energy_over_this_in_hse06_ev": 0.14, "unpaired_electrons": 1}], "unpaired_electrons_tried_in_either_method": [1], "starts": {"HSE06": 3, "r²SCAN": 19}, "largest_force_ev_per_angstrom": 0.011, "relaxed_positions_of_atoms_that_moved_over_0.15_angstrom": {"N1": [8.62, 4.51, 0.83], "N2": [6.54, -0.03, 9.68], "N6": [6.29, 0.72, 7.22], "N7": [5.1, 3.46, 2.34], "N8": [5.77, 0.03, 4.32], "N11": [5.24, 4.36, 7.07], "N18": [9.52, 2.35, 7.1], "N19": [9.66, 6.34, 9.81], "N20": [8.59, 1.54, 0.63], "N23": [9.65, 3.25, 4.17], "N25": [6.7, 1.54, 2.42], "N40": [7.73, 4.2, 5.86], "N52": [5.6, 2.4, 4.96], "Si77": [5.27, 0.21, 8.48], "Si79": [6.48, 2.91, 1.43], "Si86": [7.29, 1.52, 9.8], "Si89": [6.94, 4.25, 7.38], "Si93": [8.08, 5.58, 9.97], "Si103": [5.34, 1.49, 3.5], "Si109": [8.11, 1.3, 7.59], "H112": [7.1, 2.81, 7.67]}}], "notes_on_the_results": {"warnings": ["In Si₃N₄, in both HSE06 and r²SCAN, a longer search lowered a few sites of defects in place of N by 2 eV or more, as the network rebonded about them, so these formation energies are the least settled."]}}